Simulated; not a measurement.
{"formula": "BaSrPbMn2Al9O20", "space_group": "P1", "property": "electric field gradients and quadrupole couplings", "method": {"name": "r²SCAN+U (U = 1.7 eV on Mn)", "program": "dft", "known_error": "In our tests on 74 crystals, none a known magnet or with a U, 83 quadrupole couplings lay typically 10% from the measured ones, but small ones can be far off, and in four salts with nearly degenerate d orbitals Fe's Mössbauer splittings were mostly 1.6 to 3 times too large."}, "notes": ["The gradients are for atoms at rest. Vzz is the tensor's principal value of largest size. A coupling is the size of eQVzz/h, for the isotope's tabulated quadrupole moment Q (Stone, IAEA, INDC(NDS)-0833, 2021). A site's number counts its element's sites in the structure's order.", "Spin–orbit coupling is left out, which can move the gradients at and beside Pb. In our tests it moved some heavy elements' by next to nothing, and Bi's in Bi₂Se₃ by over half.", "We haven't compared a gradient at Pb with measurement, so the known error doesn't cover it.", "The gradients are those of the magnetic state, whose order, uneven filling of the orbitals or slight distortion can give a site a gradient or an asymmetry that the structure's symmetry forbids. Where it makes a site's atoms differ, the largest is given. An NQR line leaves out the hyperfine field of that order, which would split it.", "The remaining notes are on the crystal's structure and ground state.", "In our tests on oxides, the gap in r²SCAN with a U missed measured ones by 0.5 eV on average, and was about as often too wide as too narrow.", "r²SCAN+U can choose the wrong magnetic order, or give one to a crystal that really has none."], "caution": "Some of these results are doubtful; see the notes after them.", "structure": {"cell": {"a": 4.97, "b": 9.568, "c": 9.683, "alpha": 99.96, "beta": 104.42, "gamma": 104.9}, "sites": [["Ba", "1a", -0.0006, -0.0007, 0.0002], ["Sr", "1a", 0.0079, 0.2889, 0.7291], ["Pb", "1a", 0.9528, 0.7255, 0.2776], ["Mn", "1a", 0.1377, 0.6416, 0.6344], ["Mn", "1a", 0.4896, 0.5023, 0.4957], ["Al", "1a", 0.2467, 0.1566, 0.4288], ["Al", "1a", 0.3224, 0.4268, 0.156], ["Al", "1a", 0.3565, 0.7177, 0.017], ["Al", "1a", 0.375, 0.0196, 0.714], ["Al", "1a", 0.6172, 0.9966, 0.2889], ["Al", "1a", 0.6561, 0.2892, 0.9919], ["Al", "1a", 0.6882, 0.5778, 0.8515], ["Al", "1a", 0.744, 0.8596, 0.5744], ["Al", "1a", 0.8521, 0.3668, 0.362], ["O", "1a", 0.0231, 0.3032, 0.009], ["O", "1a", 0.0922, 0.8425, 0.6616], ["O", "1a", 0.1609, 0.4404, 0.5622], ["O", "1a", 0.1924, 0.4472, 0.3107], ["O", "1a", 0.2593, 0.1308, 0.6033], ["O", "1a", 0.2843, 0.0174, 0.2992], ["O", "1a", 0.4178, 0.6666, 0.8463], ["O", "1a", 0.4391, 0.1057, 0.8982], ["O", "1a", 0.448, 0.6966, 0.5488], ["O", "1a", 0.465, 0.6033, 0.1283], ["O", "1a", 0.5507, 0.3143, 0.4514], ["O", "1a", 0.5576, 0.4001, 0.876], ["O", "1a", 0.5693, 0.9019, 0.1095], ["O", "1a", 0.5974, 0.3347, 0.1674], ["O", "1a", 0.7108, 0.0049, 0.6985], ["O", "1a", 0.7371, 0.884, 0.3997], ["O", "1a", 0.7874, 0.5528, 0.6852], ["O", "1a", 0.7904, 0.5584, 0.4143], ["O", "1a", 0.8967, 0.1748, 0.3444], ["O", "1a", 0.9915, 0.7048, 0.99]], "relaxed_in": "r²SCAN+U (U = 1.7 eV on Mn)", "starting_structure": "a calculated one from the Materials Project"}, "values": {"sites": {"Ba": {"Vzz_1e21_V_per_m2": -15.8, "asymmetry": 0.81, "isotope": "137Ba", "quadrupole_coupling_size_MHz": 89.9, "highest_NQR_line_MHz": 49.7}, "Sr": {"Vzz_1e21_V_per_m2": -5.23, "asymmetry": 0.23, "isotope": "87Sr", "quadrupole_coupling_size_MHz": 38.5, "highest_NQR_line_MHz": 6.4}, "Pb": {"Vzz_1e21_V_per_m2": -25.1, "asymmetry": 0.17}, "Mn1": {"Vzz_1e21_V_per_m2": -6.64, "asymmetry": 0.14, "isotope": "55Mn", "quadrupole_coupling_size_MHz": 53.0, "highest_NQR_line_MHz": 15.8}, "Mn2": {"Vzz_1e21_V_per_m2": -2.73, "asymmetry": 0.28, "isotope": "55Mn", "quadrupole_coupling_size_MHz": 21.8, "highest_NQR_line_MHz": 6.44}, "Al1": {"Vzz_1e21_V_per_m2": -1.84, "asymmetry": 0.46, "Vzz_axis": "at 20° to its shortest bond (to O)", "isotope": "27Al", "quadrupole_coupling_size_MHz": 6.54, "highest_NQR_line_MHz": 1.89}, "Al2": {"Vzz_1e21_V_per_m2": -1.17, "asymmetry": 1.0, "isotope": "27Al", "quadrupole_coupling_size_MHz": 4.15, "highest_NQR_line_MHz": 1.1}, "Al3": {"Vzz_1e21_V_per_m2": 0.56, "asymmetry": 0.54, "Vzz_axis": "at 83° to its shortest bond (to O)", "isotope": "27Al", "quadrupole_coupling_size_MHz": 1.99, "highest_NQR_line_MHz": 0.568}, "Al4": {"Vzz_1e21_V_per_m2": 0.93, "asymmetry": 0.83, "Vzz_axis": "towards a neighbouring O", "isotope": "27Al", "quadrupole_coupling_size_MHz": 3.29, "highest_NQR_line_MHz": 0.896}, "Al5": {"Vzz_1e21_V_per_m2": 0.96, "asymmetry": 0.72, "Vzz_axis": "at 73° to its shortest bond (to O)", "isotope": "27Al", "quadrupole_coupling_size_MHz": 3.39, "highest_NQR_line_MHz": 0.939}, "Al6": {"Vzz_1e21_V_per_m2": 0.53, "asymmetry": 0.41, "Vzz_axis": "at 87° to its shortest bond (to O)", "isotope": "27Al", "quadrupole_coupling_size_MHz": 1.87, "highest_NQR_line_MHz": 0.543}, "Al7": {"Vzz_1e21_V_per_m2": -1.56, "asymmetry": 0.77, "Vzz_axis": "at 20° to its shortest bond (to O)", "isotope": "27Al", "quadrupole_coupling_size_MHz": 5.54, "highest_NQR_line_MHz": 1.52}, "Al8": {"Vzz_1e21_V_per_m2": -1.61, "asymmetry": 0.17, "Vzz_axis": "at 24° to its shortest bond (to O)", "isotope": "27Al", "quadrupole_coupling_size_MHz": 5.72, "highest_NQR_line_MHz": 1.71}, "Al9": {"Vzz_1e21_V_per_m2": 1.02, "asymmetry": 0.23, "Vzz_axis": "towards a neighbouring O", "isotope": "27Al", "quadrupole_coupling_size_MHz": 3.6, "highest_NQR_line_MHz": 1.07}, "O1": {"Vzz_1e21_V_per_m2": 2.21, "asymmetry": 0.93, "isotope": "17O", "quadrupole_coupling_size_MHz": 1.37, "highest_NQR_line_MHz": 0.365}, "O2": {"Vzz_1e21_V_per_m2": -4.8, "asymmetry": 0.57, "isotope": "17O", "quadrupole_coupling_size_MHz": 2.97, "highest_NQR_line_MHz": 0.843}, "O3": {"Vzz_1e21_V_per_m2": -4.91, "asymmetry": 0.38, "isotope": "17O", "quadrupole_coupling_size_MHz": 3.04, "highest_NQR_line_MHz": 0.888}, "O4": {"Vzz_1e21_V_per_m2": -6.48, "asymmetry": 0.8, "isotope": "17O", "quadrupole_coupling_size_MHz": 4.01, "highest_NQR_line_MHz": 1.1}, "O5": {"Vzz_1e21_V_per_m2": 3.44, "asymmetry": 0.7, "isotope": "17O", "quadrupole_coupling_size_MHz": 2.13, "highest_NQR_line_MHz": 0.592}, "O6": {"Vzz_1e21_V_per_m2": 1.99, "asymmetry": 0.84, "isotope": "17O", "quadrupole_coupling_size_MHz": 1.23, "highest_NQR_line_MHz": 0.335}, "O7": {"Vzz_1e21_V_per_m2": -2.69, "asymmetry": 0.55, "isotope": "17O", "quadrupole_coupling_size_MHz": 1.66, "highest_NQR_line_MHz": 0.474}, "O8": {"Vzz_1e21_V_per_m2": 3.21, "asymmetry": 0.25, "isotope": "17O", "quadrupole_coupling_size_MHz": 1.99, "highest_NQR_line_MHz": 0.589}, "O9": {"Vzz_1e21_V_per_m2": -6.97, "asymmetry": 0.12, "isotope": "17O", "quadrupole_coupling_size_MHz": 4.32, "highest_NQR_line_MHz": 1.29}, "O10": {"Vzz_1e21_V_per_m2": -4.73, "asymmetry": 0.2, "isotope": "17O", "quadrupole_coupling_size_MHz": 2.93, "highest_NQR_line_MHz": 0.871}, "O11": {"Vzz_1e21_V_per_m2": -6.44, "asymmetry": 0.79, "isotope": "17O", "quadrupole_coupling_size_MHz": 3.99, "highest_NQR_line_MHz": 1.09}, "O12": {"Vzz_1e21_V_per_m2": 3.26, "asymmetry": 0.6, "isotope": "17O", "quadrupole_coupling_size_MHz": 2.02, "highest_NQR_line_MHz": 0.57}, "O13": {"Vzz_1e21_V_per_m2": 3.16, "asymmetry": 0.34, "isotope": "17O", "quadrupole_coupling_size_MHz": 1.96, "highest_NQR_line_MHz": 0.574}, "O14": {"Vzz_1e21_V_per_m2": -4.35, "asymmetry": 0.32, "isotope": "17O", "quadrupole_coupling_size_MHz": 2.69, "highest_NQR_line_MHz": 0.792}, "O15": {"Vzz_1e21_V_per_m2": -1.99, "asymmetry": 0.87, "isotope": "17O", "quadrupole_coupling_size_MHz": 1.23, "highest_NQR_line_MHz": 0.333}, "O16": {"Vzz_1e21_V_per_m2": -4.83, "asymmetry": 0.07, "isotope": "17O", "quadrupole_coupling_size_MHz": 2.99, "highest_NQR_line_MHz": 0.896}, "O17": {"Vzz_1e21_V_per_m2": -7.44, "asymmetry": 0.27, "isotope": "17O", "quadrupole_coupling_size_MHz": 4.6, "highest_NQR_line_MHz": 1.36}, "O18": {"Vzz_1e21_V_per_m2": 6.09, "asymmetry": 0.32, "isotope": "17O", "quadrupole_coupling_size_MHz": 3.77, "highest_NQR_line_MHz": 1.11}, "O19": {"Vzz_1e21_V_per_m2": -4.23, "asymmetry": 0.28, "isotope": "17O", "quadrupole_coupling_size_MHz": 2.62, "highest_NQR_line_MHz": 0.774}, "O20": {"Vzz_1e21_V_per_m2": -1.7, "asymmetry": 0.95, "isotope": "17O", "quadrupole_coupling_size_MHz": 1.05, "highest_NQR_line_MHz": 0.281}}}, "ground_state": {"method": "r²SCAN+U", "program": "dft", "energy_above_hull_meV_per_atom": 3, "magnetic_order": "antiferromagnetic"}, "notes_on_the_results": {"notes": ["By Löwdin's projections, Al1's p orbital along the axis of Vzz holds 0.42 electrons, and the two across it 0.39 each on average; Al7's p orbital along the axis of Vzz holds 0.43 electrons, and the two across it 0.41 each on average; Al8's p orbital along the axis of Vzz holds 0.42 electrons, and the two across it 0.40 each on average. These counts move charge from anions to cations, so they compare only between sites with like neighbours, and to about 0.03 electron. In our tests an imbalance of under 0.2 electron followed the gradient poorly.", "Where the asymmetry is near 1, Vzz's sign and axis say little.", "The remaining notes are on the crystal's structure and ground state.", "The electrons with a U may settle in several states, and this is the lowest that a search found in this cell."]}, "run_times": {"this_property": ["r²SCAN+U single point with electric field gradients (68 atoms, 60 k-points, spin-polarised): 9.9 min on 16 vCPUs (Intel Xeon).", "r²SCAN+U single point (68 atoms, 60 k-points, spin-polarised): 15 min on 16 vCPUs (Intel Xeon).", "Together these used 6.6 vCPU-hours."]}}